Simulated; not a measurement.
{"formula": "SrPd2F11", "space_group": "I4/mcm", "property": "magnetic ordering temperature, exchange couplings and magnons", "method": {"name": "r²SCAN linear response, with a classical Monte Carlo", "program": "The DFT code and UppASD 6.0.2"}, "notes": ["These values belong to the calculated collinear order, which may well not be the real one, and another order would have others.", "The spins are turned slightly, with all the electrons free to relax, and the energy is mapped on E = −Σ J e·e over pairs of unit vectors, so a positive J favours parallel spins.", "The Curie–Weiss temperature is much rougher than an ordering temperature, and can have the wrong sign where couplings compete.", "A coupling's neighbours are the number of such pairs that an atom of its first site has, on average.", "The remaining notes are on the crystal's structure and ground state.", "Without a U, r²SCAN can turn an insulating oxide or halide with moments into a metal.", "r²SCAN can give a metal moments that are too large, or that the real one lacks, and can choose the wrong order."], "caution": "Some of these results are doubtful; see the notes after them.", "structure": {"cell": {"a": 8.934, "c": 10.621}, "sites": [["Sr", "4a", 0, 0, 0.25], ["Pd", "8h", 0.158, 0.658, 0], ["F", "4d", 0, 0.5, 0], ["F", "8h", 0.3025, 0.8025, 0], ["F", "32m", 0.0544, 0.2336, 0.3738]], "relaxed_in": "r²SCAN", "starting_structure": "a calculated one from the Alexandria database"}, "values": {"curie_temperature_K": 50, "mean_field_temperature_K": 92, "curie_weiss_temperature_K": 92, "model_keeps_the_order": true, "magnon_bandwidth_meV": 147, "spin_wave_stiffness_meV_Å2": 194, "exchange_stiffness_pJ_per_m": 0.36, "mean_spins_with_what_they_induce_μB": {"Pd": 0.5}, "chief_couplings": [{"pair": "Pd–Pd", "distance_Å": 3.99, "neighbours": 1, "J_meV": 9.6}, {"pair": "Pd–Pd", "distance_Å": 4.76, "neighbours": 4, "J_meV": 3.6}, {"pair": "Pd–Pd", "distance_Å": 6.01, "neighbours": 4, "J_meV": 0.16}, {"pair": "Pd–Pd", "distance_Å": 6.73, "neighbours": 2, "J_meV": -0.36}, {"pair": "Pd–Pd", "distance_Å": 8.55, "neighbours": 4, "J_meV": 0.14}, {"pair": "Pd–Pd", "distance_Å": 8.93, "neighbours": 4, "J_meV": -0.23}]}, "ground_state": {"method": "r²SCAN", "program": "dft", "energy_above_hull_meV_per_atom": 32, "magnetic_order": "ferromagnetic", "kind_of_order_is_decided_in_this_method": false}, "notes_on_the_results": {"notes": ["No d or f shell in it has a moment of over 0.25 μB, so the model takes the atoms with the largest moments for its spins. Such moments needn't act as rigid spins, so its temperatures may be far off.", "An oxide or a halide without a gap is often a false metal, whose couplings can be far from the real crystal's.", "In this calculation it is a metal.", "All of one atom's couplings add up to: Pd +23.9 meV. The model fades them out between 12 and 24 Å, and each sum is of the faded ones, though the chief couplings are given whole.", "In the model this order is stable against every small turn, so no spiral, canting or other order lies lower.", "Moments this small change their size as they turn, which the model leaves out, so the temperatures may be wrong by a factor of two or more.", "The magnons are from linear spin-wave theory without anisotropy. Their stiffness is the geometric mean of three principal values that run from 53 to 370 meV Å². The higher magnons would be broadened by the electrons' spin flips. The model holds these small moments at a fixed size, so its magnons may be far off.", "The response is on a k-mesh of 216 points, with a smearing of 0.1 eV.", "A metal's distant couplings converge slowly. In our test on 142 metals of up to 16 atoms, by the force theorem, a k-mesh 1.5 times as fine, with the couplings faded out by 36 Å, changed the mean-field temperature by a median 1%. It changed those stiffnesses and magnon speeds that we would give as values by a median 3%, and one in ten by over 14%, and it reversed the order's stability against small turns in 9 of the metals.", "The remaining notes are on the crystal's structure and ground state.", "The magnetic order is undecided, since the lowest states are too close to rank with confidence.", "The ground state's Fermi level lies about 0.1 eV below a gap of about 1.6 eV, with 2 holes between them for every 28 atoms."]}, "run_times": {"this_property": ["r²SCAN single point (28 atoms, 45 k-points, spin-polarised, light settings): 21 s on 4 vCPUs (AMD EPYC).", "r²SCAN single point with exchange couplings (28 atoms, 6×6×6 k-mesh, spin-polarised): 8.1 min on 16 vCPUs (Intel Xeon).", "UppASD, classical Heisenberg Monte Carlo temperature scan with the model's ground state and spin waves (4 spins and 1,112 couplings per cell, supercells of some thousands of spins): 2.4 min on 2 vCPUs (AMD EPYC).", "Together these used 2.3 vCPU-hours."]}}